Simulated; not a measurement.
{"formula": "CoTi2S4", "space_group": "Fd-3m", "property": "electric field gradients and quadrupole couplings", "method": {"name": "r²SCAN", "program": "dft", "known_error": "In our tests on 74 crystals, none a known magnet or with a U, 83 quadrupole couplings lay typically 10% from the measured ones, but small ones can be far off, and in four salts with nearly degenerate d orbitals Fe's Mössbauer splittings were mostly 1.6 to 3 times too large."}, "notes": ["The gradients are for atoms at rest. Vzz is the tensor's principal value of largest size. A coupling is the size of eQVzz/h, for the isotope's tabulated quadrupole moment Q (Stone, IAEA, INDC(NDS)-0833, 2021).", "The gradients are those of the magnetic state, whose order, uneven filling of the orbitals or slight distortion can give a site a gradient or an asymmetry that the structure's symmetry forbids. Where it makes a site's atoms differ, the largest is given. An NQR line leaves out the hyperfine field of that order, which would split it.", "The remaining notes are on the crystal's structure and ground state.", "Without a U, r²SCAN can turn an insulating sulfide or selenide with moments into a metal, as r²SCAN did GaV₄S₈ in our tests, though most such metals had no gap in HSE06 either.", "r²SCAN can give a metal moments that are too large, or that the real one lacks, and can choose the wrong order."], "caution": "Some of these results are doubtful; see the notes after them.", "values": {"sites": {"Co": {"Vzz_1e21_V_per_m2": 0.0}, "Ti": {"Vzz_1e21_V_per_m2": -1.47, "asymmetry": 0.0, "Vzz_axis": "along ⟨111⟩", "isotope": "49Ti", "quadrupole_coupling_size_MHz": 8.79, "highest_NQR_line_MHz": 1.88}, "S": {"Vzz_1e21_V_per_m2": 1.91, "asymmetry": 0.0, "isotope": "33S", "quadrupole_coupling_size_MHz": 3.2, "highest_NQR_line_MHz": 1.6}}}, "structure": {"origin_choice": 2, "cell": {"a": 10.037}, "sites": [["Co", "8a", 0.125, 0.125, 0.125], ["Ti", "16d", 0.5, 0.5, 0.5], ["S", "32e", 0.2543, 0.2543, 0.2543]], "relaxed_in": "r²SCAN", "starting_structure": "a calculated one from the Alexandria database"}, "ground_state": {"method": "r²SCAN", "program": "dft", "energy_above_hull_meV_per_atom": 30, "magnetic_order": "ferrimagnetic"}, "notes_on_the_results": {"notes": ["Among the atoms of Ti, Vzz lies along 4 different directions.", "At S, a coarser mesh of k-points may change the gradient by up to a quarter, or by 0.04 × 10²¹ V/m² where it is small.", "The remaining notes are on the crystal's structure and ground state.", "The crystal lies 30 meV per atom above another structure of this formula, one from the Materials Project in space group C2/m."]}, "run_times": {"this_property": ["r²SCAN single point with electric field gradients (14 atoms, 9×9×9 k-mesh, spin-polarised): 16 s on 16 vCPUs (AMD EPYC).", "r²SCAN single point with electric field gradients (14 atoms, 7×7×7 k-mesh, spin-polarised): 70 s on 4 vCPUs (Intel Xeon).", "Together these used 8.9 vCPU-minutes."]}}